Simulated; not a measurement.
{"material": "amorphous La₂O₃ on GaN", "family": "amorphous insulators on GaN and silicon carbide", "design": {"channel": "GaN", "host": "La", "guest": null, "share": 0.3, "nitrogen": 0}, "what": "one periodic stack of amorphous La₂O₃ and GaN(0001), with two interfaces", "formula": "Ga120La38H18N120O66", "method": "Quenched from the melt with the learned potential PET-MAD, and partly relaxed in r²SCAN with the channel's inner planes held. The barriers use this stack's line-up, HSE06 edges for the channel, and dielectric-dependent PBE0 edges for the vibrating glass. The channel is two mirrored halves, whose backs are capped with hydrogen and face each other across a gap.", "check_against_measurements": {"summary": "Barriers for holes were compared with 18 photoemission values from three groups, mostly of simple oxides on GaN. A change of insulator within one group's values was 0.63 eV off, against 1.03 eV for predicting no change, but among the metal oxides alone it was hardly better than predicting no change. Barriers for electrons failed the same check (1.6 eV off, no better than no change), and oxynitrides, the interface's own dipole and the other properties are unchecked.", "properties": {"barrier for holes": {"bar": "missed, with an error in a change of 0.63 eV, where 0.5 was allowed and predicting no change gives 1.03", "least_change_taken_as_resolved": "0.65 eV"}}, "failed": {"barrier for electrons": "an error in a change of 1.63 eV, against a bar of 0.50 and 1.60 for predicting no change"}}, "caveats": ["The hybrid's gaps of these glasses can miss those of real films by about 2 eV either way. Silica's is 9.9 eV against a measured 8.9 (Afanas'ev and Stesmans, 2000), and MgO's barriers on GaN are 2.3 eV for holes and 0.1 for electrons, against a measured 1.2 and 2.8 (Supardan and colleagues, 2019)."], "caution": "Some of these results are doubtful; see the notes after them.", "against_photoemission": "In this design's mean, the barrier for holes is 0.65 eV below one group's measured value.", "quench_ps": 13.8, "barriers_ev": {"electrons": 1.915, "holes": -0.003}, "r2scan_gap_at_one_k_point_ev": 1.957, "largest_force_left_ev_angstrom": 0.106, "structure_from_learned_potential": {"lattice_angstrom": [[9.567, 5.524, 0.0], [-9.567, 5.524, 0.0], [0.0, 0.0, 49.586]], "sites_fractional": [["Ga", 0.0009, 0.5038, 0.5587], ["Ga", 0.1605, 0.828, 0.5662], ["Ga", 0.0058, 0.0073, 0.5669], ["Ga", 0.1681, 0.3425, 0.569], ["Ga", 0.3422, 0.6712, 0.5681], ["Ga", 0.3406, 0.1714, 0.5679], ["Ga", 0.4984, 0.4956, 0.5668], ["Ga", 0.6732, 0.842, 0.5645], ["Ga", 0.5061, 0.0001, 0.5647], ["Ga", 0.6764, 0.3321, 0.568], ["Ga", 0.8258, 0.6661, 0.5664], ["Ga", 0.8355, 0.1688, 0.5551], ["N", 0.1721, 0.6675, 0.5533], ["N", 0.3325, 0.9975, 0.5547], ["N", 0.1731, 0.1755, 0.5548], ["N", 0.3337, 0.5019, 0.5539], ["N", 0.5029, 0.8343, 0.5521], ["N", 0.509, 0.3337, 0.5538], ["N", 0.6621, 0.6678, 0.5529], ["N", 0.8423, 0.0051, 0.551], ["N", 0.668, 0.1679, 0.5509], ["N", 0.8341, 0.5034, 0.5528], ["N", 0.9973, 0.8347, 0.5537], ["N", 0.0029, 0.3375, 0.5519], ["Ga", 0.1703, 0.6693, 0.5129], ["Ga", 0.3329, 0.0003, 0.5142], ["Ga", 0.1681, 0.1682, 0.5146], ["Ga", 0.3339, 0.5005, 0.5144], ["Ga", 0.5, 0.8328, 0.5132], ["Ga", 0.5007, 0.3334, 0.5142], ["Ga", 0.6652, 0.6659, 0.5136], ["Ga", 0.8344, 0.9973, 0.5117], ["Ga", 0.6637, 0.167, 0.5117], ["Ga", 0.8309, 0.5003, 0.5128], ["Ga", 0.9994, 0.8334, 0.514], ["Ga", 0.0037, 0.3352, 0.5114], ["N", 0.0, 0.5, 0.5006], ["N", 0.1667, 0.8333, 0.5006], ["N", 0.0, 0.0, 0.5006], ["N", 0.1667, 0.3333, 0.5006], ["N", 0.3333, 0.6667, 0.5006], ["N", 0.3333, 0.1667, 0.5006], ["N", 0.5, 0.5, 0.5006], ["N", 0.6667, 0.8333, 0.5006], ["N", 0.5, 0.0, 0.5006], ["N", 0.6667, 0.3333, 0.5006], ["N", 0.8333, 0.6667, 0.5006], ["N", 0.8333, 0.1667, 0.5006], ["Ga", 0.0, 0.5, 0.4611], ["Ga", 0.1667, 0.8333, 0.4611], ["Ga", 0.0, 0.0, 0.4611], ["Ga", 0.1667, 0.3333, 0.4611], ["Ga", 0.3333, 0.6667, 0.4611], ["Ga", 0.3333, 0.1667, 0.4611], ["Ga", 0.5, 0.5, 0.4611], ["Ga", 0.6667, 0.8333, 0.4611], ["Ga", 0.5, 0.0, 0.4611], ["Ga", 0.6667, 0.3333, 0.4611], ["Ga", 0.8333, 0.6667, 0.4611], ["Ga", 0.8333, 0.1667, 0.4611], ["N", 0.1667, 0.6667, 0.4482], ["N", 0.3333, 1.0, 0.4482], ["N", 0.1667, 0.1667, 0.4482], ["N", 0.3333, 0.5, 0.4482], ["N", 0.5, 0.8333, 0.4482], ["N", 0.5, 0.3333, 0.4482], ["N", 0.6667, 0.6667, 0.4482], ["N", 0.8333, 1.0, 0.4482], ["N", 0.6667, 0.1667, 0.4482], ["N", 0.8333, 0.5, 0.4482], ["N", 0.0, 0.8333, 0.4482], ["N", 1.0, 0.3333, 0.4482], ["Ga", 0.1667, 0.6667, 0.4087], ["Ga", 0.3333, 1.0, 0.4087], ["Ga", 0.1667, 0.1667, 0.4087], ["Ga", 0.3333, 0.5, 0.4087], ["Ga", 0.5, 0.8333, 0.4087], ["Ga", 0.5, 0.3333, 0.4087], ["Ga", 0.6667, 0.6667, 0.4087], ["Ga", 0.8333, 1.0, 0.4087], ["Ga", 0.6667, 0.1667, 0.4087], ["Ga", 0.8333, 0.5, 0.4087], ["Ga", 0.0, 0.8333, 0.4087], ["Ga", 1.0, 0.3333, 0.4087], ["N", 0.0, 0.5, 0.3958], ["N", 0.1667, 0.8333, 0.3958], ["N", 0.0, 0.0, 0.3958], ["N", 0.1667, 0.3333, 0.3958], ["N", 0.3333, 0.6667, 0.3958], ["N", 0.3333, 0.1667, 0.3958], ["N", 0.5, 0.5, 0.3958], ["N", 0.6667, 0.8333, 0.3958], ["N", 0.5, 0.0, 0.3958], ["N", 0.6667, 0.3333, 0.3958], ["N", 0.8333, 0.6667, 0.3958], ["N", 0.8333, 0.1667, 0.3958], ["Ga", 0.0, 0.5, 0.3563], ["Ga", 0.1667, 0.8333, 0.3563], ["Ga", 0.0, 0.0, 0.3563], ["Ga", 0.1667, 0.3333, 0.3563], ["Ga", 0.3333, 0.6667, 0.3563], ["Ga", 0.3333, 0.1667, 0.3563], ["Ga", 0.5, 0.5, 0.3563], ["Ga", 0.6667, 0.8333, 0.3563], ["Ga", 0.5, 0.0, 0.3563], ["Ga", 0.6667, 0.3333, 0.3563], ["Ga", 0.8333, 0.6667, 0.3563], ["Ga", 0.8333, 0.1667, 0.3563], ["N", 0.1667, 0.6667, 0.3434], ["N", 0.3333, 1.0, 0.3434], ["N", 0.1667, 0.1667, 0.3434], ["N", 0.3333, 0.5, 0.3434], ["N", 0.5, 0.8333, 0.3434], ["N", 0.5, 0.3333, 0.3434], ["N", 0.6667, 0.6667, 0.3434], ["N", 0.8333, 1.0, 0.3434], ["N", 0.6667, 0.1667, 0.3434], ["N", 0.8333, 0.5, 0.3434], ["N", 0.0, 0.8333, 0.3434], ["N", 1.0, 0.3333, 0.3434], ["H", 0.3333, 1.0, 0.3229], ["H", 0.1667, 0.1667, 0.3229], ["H", 0.3333, 0.5, 0.3229], ["H", 0.5, 0.8333, 0.3229], ["H", 0.6667, 0.6667, 0.3229], ["H", 0.6667, 0.1667, 0.3229], ["H", 0.8333, 0.5, 0.3229], ["H", 0.0, 0.8333, 0.3229], ["H", 1.0, 0.3333, 0.3229], ["Ga", 0.9919, 0.5142, 0.9999], ["Ga", 0.1643, 0.846, 0.0022], ["Ga", 0.0139, 0.9979, 0.0033], ["Ga", 0.1774, 0.3364, 0.9989], ["Ga", 0.3373, 0.6711, 0.9982], ["Ga", 0.3123, 0.1444, 0.0034], ["Ga", 0.4987, 0.4949, 0.007], ["Ga", 0.6764, 0.828, 0.9983], ["Ga", 0.4998, 0.9957, 0.9979], ["Ga", 0.6552, 0.3205, 0.9974], ["Ga", 0.8417, 0.6518, 0.0007], ["Ga", 0.8413, 0.1654, 0.9968], ["N", 0.1688, 0.6744, 0.0115], ["N", 0.3398, 0.9965, 0.0152], ["N", 0.1643, 0.1715, 0.0157], ["N", 0.3364, 0.5051, 0.0133], ["N", 0.5089, 0.8327, 0.0114], ["N", 0.4865, 0.3196, 0.0119], ["N", 0.6723, 0.6577, 0.0124], ["N", 0.8416, 0.9987, 0.0116], ["N", 0.67, 0.1616, 0.0106], ["N", 0.8164, 0.4797, 0.0151], ["N", 0.9909, 0.8228, 0.0153], ["N", 0.0067, 0.3439, 0.009], ["Ga", 0.1673, 0.6675, 0.0519], ["Ga", 0.3351, 0.999, 0.0538], ["Ga", 0.1664, 0.168, 0.0542], ["Ga", 0.3318, 0.5008, 0.0531], ["Ga", 0.5013, 0.8338, 0.0513], ["Ga", 0.4997, 0.3303, 0.0529], ["Ga", 0.6694, 0.6679, 0.0528], ["Ga", 0.8339, 0.0004, 0.0518], ["Ga", 0.6674, 0.166, 0.0509], ["Ga", 0.831, 0.4971, 0.0533], ["Ga", 0.9987, 0.8317, 0.0541], ["Ga", 0.0002, 0.3345, 0.0509], ["N", 0.0, 0.5, 0.0653], ["N", 0.1667, 0.8333, 0.0653], ["N", 0.0, 0.0, 0.0653], ["N", 0.1667, 0.3333, 0.0653], ["N", 0.3333, 0.6667, 0.0653], ["N", 0.3333, 0.1667, 0.0653], ["N", 0.5, 0.5, 0.0653], ["N", 0.6667, 0.8333, 0.0653], ["N", 0.5, 0.0, 0.0653], ["N", 0.6667, 0.3333, 0.0653], ["N", 0.8333, 0.6667, 0.0653], ["N", 0.8333, 0.1667, 0.0653], ["Ga", 0.0, 0.5, 0.1048], ["Ga", 0.1667, 0.8333, 0.1048], ["Ga", 0.0, 0.0, 0.1048], ["Ga", 0.1667, 0.3333, 0.1048], ["Ga", 0.3333, 0.6667, 0.1048], ["Ga", 0.3333, 0.1667, 0.1048], ["Ga", 0.5, 0.5, 0.1048], ["Ga", 0.6667, 0.8333, 0.1048], ["Ga", 0.5, 0.0, 0.1048], ["Ga", 0.6667, 0.3333, 0.1048], ["Ga", 0.8333, 0.6667, 0.1048], ["Ga", 0.8333, 0.1667, 0.1048], ["N", 0.1667, 0.6667, 0.1177], ["N", 0.3333, 1.0, 0.1177], ["N", 0.1667, 0.1667, 0.1177], ["N", 0.3333, 0.5, 0.1177], ["N", 0.5, 0.8333, 0.1177], ["N", 0.5, 0.3333, 0.1177], ["N", 0.6667, 0.6667, 0.1177], ["N", 0.8333, 1.0, 0.1177], ["N", 0.6667, 0.1667, 0.1177], ["N", 0.8333, 0.5, 0.1177], ["N", 0.0, 0.8333, 0.1177], ["N", 1.0, 0.3333, 0.1177], ["Ga", 0.1667, 0.6667, 0.1571], ["Ga", 0.3333, 1.0, 0.1571], ["Ga", 0.1667, 0.1667, 0.1571], ["Ga", 0.3333, 0.5, 0.1571], ["Ga", 0.5, 0.8333, 0.1571], ["Ga", 0.5, 0.3333, 0.1571], ["Ga", 0.6667, 0.6667, 0.1571], ["Ga", 0.8333, 1.0, 0.1571], ["Ga", 0.6667, 0.1667, 0.1571], ["Ga", 0.8333, 0.5, 0.1571], ["Ga", 0.0, 0.8333, 0.1571], ["Ga", 1.0, 0.3333, 0.1571], ["N", 0.0, 0.5, 0.17], ["N", 0.1667, 0.8333, 0.17], ["N", 0.0, 0.0, 0.17], ["N", 0.1667, 0.3333, 0.17], ["N", 0.3333, 0.6667, 0.17], ["N", 0.3333, 0.1667, 0.17], ["N", 0.5, 0.5, 0.17], ["N", 0.6667, 0.8333, 0.17], ["N", 0.5, 0.0, 0.17], ["N", 0.6667, 0.3333, 0.17], ["N", 0.8333, 0.6667, 0.17], ["N", 0.8333, 0.1667, 0.17], ["Ga", 0.0, 0.5, 0.2095], ["Ga", 0.1667, 0.8333, 0.2095], ["Ga", 0.0, 0.0, 0.2095], ["Ga", 0.1667, 0.3333, 0.2095], ["Ga", 0.3333, 0.6667, 0.2095], ["Ga", 0.3333, 0.1667, 0.2095], ["Ga", 0.5, 0.5, 0.2095], ["Ga", 0.6667, 0.8333, 0.2095], ["Ga", 0.5, 0.0, 0.2095], ["Ga", 0.6667, 0.3333, 0.2095], ["Ga", 0.8333, 0.6667, 0.2095], ["Ga", 0.8333, 0.1667, 0.2095], ["N", 0.1667, 0.6667, 0.2224], ["N", 0.3333, 1.0, 0.2224], ["N", 0.1667, 0.1667, 0.2224], ["N", 0.3333, 0.5, 0.2224], ["N", 0.5, 0.8333, 0.2224], ["N", 0.5, 0.3333, 0.2224], ["N", 0.6667, 0.6667, 0.2224], ["N", 0.8333, 1.0, 0.2224], ["N", 0.6667, 0.1667, 0.2224], ["N", 0.8333, 0.5, 0.2224], ["N", 0.0, 0.8333, 0.2224], ["N", 1.0, 0.3333, 0.2224], ["H", 0.3333, 1.0, 0.243], ["H", 0.1667, 0.1667, 0.243], ["H", 0.3333, 0.5, 0.243], ["H", 0.5, 0.8333, 0.243], ["H", 0.6667, 0.6667, 0.243], ["H", 0.6667, 0.1667, 0.243], ["H", 0.8333, 0.5, 0.243], ["H", 0.0, 0.8333, 0.243], ["H", 1.0, 0.3333, 0.243], ["La", 0.044, 0.3264, 0.7052], ["O", 0.3621, 0.6923, 0.6049], ["La", 0.5057, 0.4585, 0.8745], ["O", 0.0187, 0.2525, 0.9], ["O", 0.7129, 0.881, 0.8175], ["La", 0.483, 0.5245, 0.69], ["La", 0.7177, 0.8871, 0.7537], ["O", 0.7073, 0.8002, 0.9632], ["O", 0.8999, 0.864, 0.7708], ["O", 0.0681, 0.5147, 0.7396], ["La", 0.1861, 0.214, 0.6314], ["La", 0.1415, 0.1565, 0.8757], ["O", 0.349, 0.7428, 0.7242], ["O", 0.228, 0.3271, 0.9638], ["La", 0.5249, 0.7056, 0.9301], ["La", 0.3496, 0.9652, 0.6247], ["O", 0.931, 0.0805, 0.7253], ["O", 0.6602, 0.1162, 0.883], ["O", 0.0096, 0.1765, 0.6663], ["O", 0.8785, 0.3778, 0.8018], ["O", 0.9, 0.1747, 0.841], ["La", 0.0334, 0.621, 0.782], ["La", 0.4203, 0.0458, 0.8633], ["La", 0.2024, 0.5877, 0.6406], ["O", 0.408, 0.6327, 0.6622], ["O", 0.5462, 0.0165, 0.6009], ["La", 0.9446, 0.9312, 0.817], ["O", 0.2386, 0.0717, 0.8413], ["O", 0.0978, 0.142, 0.7959], ["O", 0.1485, 0.0968, 0.9206], ["La", 0.9833, 0.7456, 0.8729], ["O", 0.7096, 0.8906, 0.6002], ["La", 0.8839, 0.3247, 0.8763], ["La", 0.2863, 0.6634, 0.8716], ["O", 0.0706, 0.506, 0.8526], ["O", 0.221, 0.6174, 0.7948], ["O", 0.8622, 0.1526, 0.9602], ["O", 0.3994, 0.2266, 0.8923], ["O", 0.2776, 0.8025, 0.664], ["La", 0.3165, 0.0953, 0.6861], ["O", 0.6885, 0.9415, 0.6554], ["O", 0.5708, 0.2137, 0.8271], ["O", 0.0816, 0.9314, 0.7049], ["La", 0.7148, 0.1301, 0.81], ["O", 0.3568, 0.1735, 0.6051], ["O", 0.1687, 0.0026, 0.6483], ["La", 0.3443, 0.2433, 0.8071], ["La", 0.7494, 0.0914, 0.6227], ["O", 0.0687, 0.5106, 0.6788], ["La", 0.4975, 0.8759, 0.6876], ["O", 0.5658, 0.5035, 0.8267], ["O", 0.4677, 0.869, 0.8458], ["O", 0.6603, 0.8095, 0.7081], ["La", 0.8877, 0.9562, 0.6876], ["La", 0.1002, 0.0187, 0.751], ["La", 0.3664, 0.2491, 0.938], ["La", 0.2974, 0.5469, 0.7541], ["O", 0.4842, 0.4769, 0.6038], ["La", 0.0687, 0.3752, 0.9375], ["O", 0.2152, 0.8307, 0.8839], ["O", 0.5189, 0.6743, 0.8794], ["O", 0.7196, 0.3192, 0.6031], ["O", 0.9313, 0.9238, 0.8669], ["O", 0.4648, 0.9948, 0.9618], ["O", 0.6302, 0.0274, 0.7694], ["La", 0.6877, 0.9219, 0.8679], ["La", 0.7709, 0.5103, 0.9313], ["O", 0.6494, 0.5801, 0.6572], ["O", 0.2684, 0.3992, 0.7162], ["O", 0.1485, 0.8153, 0.7539], ["O", 0.9441, 0.614, 0.9718], ["La", 0.7514, 0.4685, 0.8273], ["O", 0.0087, 0.0167, 0.6042], ["O", 0.3336, 0.668, 0.9617], ["O", 0.1331, 0.3591, 0.6048], ["O", 0.4524, 0.8619, 0.9133], ["O", 0.2755, 0.379, 0.8533], ["O", 0.85, 0.3586, 0.9224], ["O", 0.9157, 0.7452, 0.9181], ["La", 0.1029, 0.3698, 0.8186], ["O", 0.9381, 0.7002, 0.8226], ["O", 0.1931, 0.585, 0.9136], ["O", 0.4999, 0.127, 0.6553], ["La", 0.4926, 0.6617, 0.8137], ["O", 0.3336, 0.1178, 0.768], ["La", 0.6627, 0.0946, 0.9311], ["La", 0.9227, 0.9448, 0.9346], ["La", 0.2589, 0.8028, 0.9342], ["O", 0.7683, 0.4997, 0.8746], ["O", 0.4273, 0.015, 0.7132], ["La", 0.5752, 0.3612, 0.6313], ["O", 0.1307, 0.7916, 0.6033], ["O", 0.6199, 0.3232, 0.9612], ["O", 0.3824, 0.316, 0.665], ["O", 0.3161, 0.4322, 0.7935], ["O", 0.5293, 0.4851, 0.9238], ["O", 0.7319, 0.9291, 0.9143], ["O", 0.5254, 0.6925, 0.7694], ["La", 0.5751, 0.693, 0.6252], ["La", 0.9701, 0.8192, 0.6267], ["O", 0.7961, 0.6547, 0.6028], ["La", 0.3988, 0.9568, 0.7572], ["La", 0.1358, 0.7083, 0.7093], ["O", 0.1626, 0.9958, 0.9777]]}, "structure_after_r2scan": {"lattice_angstrom": [[9.567, 5.524, 0.0], [-9.567, 5.524, 0.0], [0.0, 0.0, 49.586]], "sites_fractional": [["Ga", 0.0001, 0.5026, 0.5596], ["Ga", 0.161, 0.8291, 0.5675], ["Ga", 0.0066, 0.0072, 0.5665], ["Ga", 0.1673, 0.3437, 0.5682], ["Ga", 0.3403, 0.6706, 0.5676], ["Ga", 0.3391, 0.1745, 0.5682], ["Ga", 0.5005, 0.5003, 0.5671], ["Ga", 0.6748, 0.8445, 0.5659], ["Ga", 0.5016, 0.9979, 0.5652], ["Ga", 0.674, 0.3327, 0.5682], ["Ga", 0.8277, 0.666, 0.567], ["Ga", 0.8338, 0.1669, 0.5574], ["N", 0.1702, 0.668, 0.5533], ["N", 0.3306, 0.9996, 0.5547], ["N", 0.1727, 0.177, 0.5541], ["N", 0.3343, 0.5025, 0.5534], ["N", 0.5033, 0.8344, 0.5522], ["N", 0.5082, 0.3359, 0.5539], ["N", 0.6653, 0.6708, 0.5532], ["N", 0.8424, 0.0053, 0.5512], ["N", 0.6668, 0.1668, 0.5517], ["N", 0.8336, 0.5024, 0.5527], ["N", 0.9983, 0.8343, 0.5536], ["N", 0.0002, 0.3361, 0.5516], ["Ga", 0.1698, 0.6693, 0.5134], ["Ga", 0.3323, 0.0004, 0.5147], ["Ga", 0.1682, 0.1686, 0.5146], ["Ga", 0.334, 0.5006, 0.5144], ["Ga", 0.5004, 0.833, 0.5137], ["Ga", 0.5006, 0.3337, 0.5146], ["Ga", 0.6657, 0.6667, 0.5142], ["Ga", 0.8343, 0.9979, 0.5123], ["Ga", 0.6642, 0.1669, 0.5125], ["Ga", 0.8312, 0.5004, 0.5132], ["Ga", 0.9995, 0.8331, 0.5143], ["Ga", 0.0024, 0.3342, 0.5119], ["N", 0.0, 0.5, 0.5006], ["N", 0.1667, 0.8333, 0.5006], ["N", 0.0, 0.0, 0.5006], ["N", 0.1667, 0.3333, 0.5006], ["N", 0.3333, 0.6667, 0.5006], ["N", 0.3333, 0.1667, 0.5006], ["N", 0.5, 0.5, 0.5006], ["N", 0.6667, 0.8333, 0.5006], ["N", 0.5, 0.0, 0.5006], ["N", 0.6667, 0.3333, 0.5006], ["N", 0.8333, 0.6667, 0.5006], ["N", 0.8333, 0.1667, 0.5006], ["Ga", 0.0, 0.5, 0.4611], ["Ga", 0.1667, 0.8333, 0.4611], ["Ga", 0.0, 0.0, 0.4611], ["Ga", 0.1667, 0.3333, 0.4611], ["Ga", 0.3333, 0.6667, 0.4611], ["Ga", 0.3333, 0.1667, 0.4611], ["Ga", 0.5, 0.5, 0.4611], ["Ga", 0.6667, 0.8333, 0.4611], ["Ga", 0.5, 0.0, 0.4611], ["Ga", 0.6667, 0.3333, 0.4611], ["Ga", 0.8333, 0.6667, 0.4611], ["Ga", 0.8333, 0.1667, 0.4611], ["N", 0.1667, 0.6667, 0.4482], ["N", 0.3333, 1.0, 0.4482], ["N", 0.1667, 0.1667, 0.4482], ["N", 0.3333, 0.5, 0.4482], ["N", 0.5, 0.8333, 0.4482], ["N", 0.5, 0.3333, 0.4482], ["N", 0.6667, 0.6667, 0.4482], ["N", 0.8333, 1.0, 0.4482], ["N", 0.6667, 0.1667, 0.4482], ["N", 0.8333, 0.5, 0.4482], ["N", 0.0, 0.8333, 0.4482], ["N", 1.0, 0.3333, 0.4482], ["Ga", 0.1667, 0.6667, 0.4087], ["Ga", 0.3333, 1.0, 0.4087], ["Ga", 0.1667, 0.1667, 0.4087], ["Ga", 0.3333, 0.5, 0.4087], ["Ga", 0.5, 0.8333, 0.4087], ["Ga", 0.5, 0.3333, 0.4087], ["Ga", 0.6667, 0.6667, 0.4087], ["Ga", 0.8333, 1.0, 0.4087], ["Ga", 0.6667, 0.1667, 0.4087], ["Ga", 0.8333, 0.5, 0.4087], ["Ga", 0.0, 0.8333, 0.4087], ["Ga", 1.0, 0.3333, 0.4087], ["N", 0.0, 0.5, 0.3958], ["N", 0.1667, 0.8333, 0.3958], ["N", 0.0, 0.0, 0.3958], ["N", 0.1667, 0.3333, 0.3958], ["N", 0.3333, 0.6667, 0.3958], ["N", 0.3333, 0.1667, 0.3958], ["N", 0.5, 0.5, 0.3958], ["N", 0.6667, 0.8333, 0.3958], ["N", 0.5, 0.0, 0.3958], ["N", 0.6667, 0.3333, 0.3958], ["N", 0.8333, 0.6667, 0.3958], ["N", 0.8333, 0.1667, 0.3958], ["Ga", 0.0, 0.5, 0.3563], ["Ga", 0.1667, 0.8333, 0.3563], ["Ga", 0.0, 0.0, 0.3563], ["Ga", 0.1667, 0.3333, 0.3563], ["Ga", 0.3333, 0.6667, 0.3563], ["Ga", 0.3333, 0.1667, 0.3563], ["Ga", 0.5, 0.5, 0.3563], ["Ga", 0.6667, 0.8333, 0.3563], ["Ga", 0.5, 0.0, 0.3563], ["Ga", 0.6667, 0.3333, 0.3563], ["Ga", 0.8333, 0.6667, 0.3563], ["Ga", 0.8333, 0.1667, 0.3563], ["N", 0.1667, 0.6667, 0.3434], ["N", 0.3333, 1.0, 0.3434], ["N", 0.1667, 0.1667, 0.3434], ["N", 0.3333, 0.5, 0.3434], ["N", 0.5, 0.8333, 0.3434], ["N", 0.5, 0.3333, 0.3434], ["N", 0.6667, 0.6667, 0.3434], ["N", 0.8333, 1.0, 0.3434], ["N", 0.6667, 0.1667, 0.3434], ["N", 0.8333, 0.5, 0.3434], ["N", 0.0, 0.8333, 0.3434], ["N", 1.0, 0.3333, 0.3434], ["H", 0.3333, 1.0, 0.3229], ["H", 0.1667, 0.1667, 0.3229], ["H", 0.3333, 0.5, 0.3229], ["H", 0.5, 0.8333, 0.3229], ["H", 0.6667, 0.6667, 0.3229], ["H", 0.6667, 0.1667, 0.3229], ["H", 0.8333, 0.5, 0.3229], ["H", 0.0, 0.8333, 0.3229], ["H", 1.0, 0.3333, 0.3229], ["Ga", 0.9912, 0.5154, 0.9993], ["Ga", 0.1625, 0.8457, 0.0012], ["Ga", 0.0137, 0.0003, 0.0019], ["Ga", 0.1739, 0.3391, 0.9986], ["Ga", 0.334, 0.6714, 0.9986], ["Ga", 0.3121, 0.1455, 0.003], ["Ga", 0.4971, 0.4945, 0.006], ["Ga", 0.6728, 0.826, 0.9974], ["Ga", 0.494, 0.9953, 0.9977], ["Ga", 0.6519, 0.322, 0.9979], ["Ga", 0.8419, 0.6539, 0.0002], ["Ga", 0.8334, 0.1623, 0.9966], ["N", 0.1665, 0.6745, 0.012], ["N", 0.335, 0.9958, 0.0154], ["N", 0.163, 0.1728, 0.0152], ["N", 0.3353, 0.5058, 0.0134], ["N", 0.5072, 0.8335, 0.0114], ["N", 0.4842, 0.3202, 0.0129], ["N", 0.6711, 0.6578, 0.0124], ["N", 0.8392, 0.9974, 0.0111], ["N", 0.6651, 0.1613, 0.0109], ["N", 0.8162, 0.4816, 0.0149], ["N", 0.9913, 0.8261, 0.0148], ["N", 0.0016, 0.3421, 0.0089], ["Ga", 0.1668, 0.6678, 0.0517], ["Ga", 0.3346, 0.999, 0.0535], ["Ga", 0.1662, 0.1681, 0.0536], ["Ga", 0.332, 0.5009, 0.0527], ["Ga", 0.5013, 0.8341, 0.0509], ["Ga", 0.499, 0.3306, 0.0528], ["Ga", 0.6692, 0.6676, 0.0523], ["Ga", 0.8339, 0.0, 0.0512], ["Ga", 0.6665, 0.1658, 0.0507], ["Ga", 0.831, 0.4973, 0.0529], ["Ga", 0.9989, 0.8323, 0.0535], ["Ga", 0.9995, 0.3345, 0.0504], ["N", 0.0, 0.5, 0.0653], ["N", 0.1667, 0.8333, 0.0653], ["N", 0.0, 0.0, 0.0653], ["N", 0.1667, 0.3333, 0.0653], ["N", 0.3333, 0.6667, 0.0653], ["N", 0.3333, 0.1667, 0.0653], ["N", 0.5, 0.5, 0.0653], ["N", 0.6667, 0.8333, 0.0653], ["N", 0.5, 0.0, 0.0653], ["N", 0.6667, 0.3333, 0.0653], ["N", 0.8333, 0.6667, 0.0653], ["N", 0.8333, 0.1667, 0.0653], ["Ga", 0.0, 0.5, 0.1048], ["Ga", 0.1667, 0.8333, 0.1048], ["Ga", 0.0, 0.0, 0.1048], ["Ga", 0.1667, 0.3333, 0.1048], ["Ga", 0.3333, 0.6667, 0.1048], ["Ga", 0.3333, 0.1667, 0.1048], ["Ga", 0.5, 0.5, 0.1048], ["Ga", 0.6667, 0.8333, 0.1048], ["Ga", 0.5, 0.0, 0.1048], ["Ga", 0.6667, 0.3333, 0.1048], ["Ga", 0.8333, 0.6667, 0.1048], ["Ga", 0.8333, 0.1667, 0.1048], ["N", 0.1667, 0.6667, 0.1177], ["N", 0.3333, 1.0, 0.1177], ["N", 0.1667, 0.1667, 0.1177], ["N", 0.3333, 0.5, 0.1177], ["N", 0.5, 0.8333, 0.1177], ["N", 0.5, 0.3333, 0.1177], ["N", 0.6667, 0.6667, 0.1177], ["N", 0.8333, 1.0, 0.1177], ["N", 0.6667, 0.1667, 0.1177], ["N", 0.8333, 0.5, 0.1177], ["N", 0.0, 0.8333, 0.1177], ["N", 1.0, 0.3333, 0.1177], ["Ga", 0.1667, 0.6667, 0.1571], ["Ga", 0.3333, 1.0, 0.1571], ["Ga", 0.1667, 0.1667, 0.1571], ["Ga", 0.3333, 0.5, 0.1571], ["Ga", 0.5, 0.8333, 0.1571], ["Ga", 0.5, 0.3333, 0.1571], ["Ga", 0.6667, 0.6667, 0.1571], ["Ga", 0.8333, 1.0, 0.1571], ["Ga", 0.6667, 0.1667, 0.1571], ["Ga", 0.8333, 0.5, 0.1571], ["Ga", 0.0, 0.8333, 0.1571], ["Ga", 1.0, 0.3333, 0.1571], ["N", 0.0, 0.5, 0.17], ["N", 0.1667, 0.8333, 0.17], ["N", 0.0, 0.0, 0.17], ["N", 0.1667, 0.3333, 0.17], ["N", 0.3333, 0.6667, 0.17], ["N", 0.3333, 0.1667, 0.17], ["N", 0.5, 0.5, 0.17], ["N", 0.6667, 0.8333, 0.17], ["N", 0.5, 0.0, 0.17], ["N", 0.6667, 0.3333, 0.17], ["N", 0.8333, 0.6667, 0.17], ["N", 0.8333, 0.1667, 0.17], ["Ga", 0.0, 0.5, 0.2095], ["Ga", 0.1667, 0.8333, 0.2095], ["Ga", 0.0, 0.0, 0.2095], ["Ga", 0.1667, 0.3333, 0.2095], ["Ga", 0.3333, 0.6667, 0.2095], ["Ga", 0.3333, 0.1667, 0.2095], ["Ga", 0.5, 0.5, 0.2095], ["Ga", 0.6667, 0.8333, 0.2095], ["Ga", 0.5, 0.0, 0.2095], ["Ga", 0.6667, 0.3333, 0.2095], ["Ga", 0.8333, 0.6667, 0.2095], ["Ga", 0.8333, 0.1667, 0.2095], ["N", 0.1667, 0.6667, 0.2224], ["N", 0.3333, 1.0, 0.2224], ["N", 0.1667, 0.1667, 0.2224], ["N", 0.3333, 0.5, 0.2224], ["N", 0.5, 0.8333, 0.2224], ["N", 0.5, 0.3333, 0.2224], ["N", 0.6667, 0.6667, 0.2224], ["N", 0.8333, 1.0, 0.2224], ["N", 0.6667, 0.1667, 0.2224], ["N", 0.8333, 0.5, 0.2224], ["N", 0.0, 0.8333, 0.2224], ["N", 1.0, 0.3333, 0.2224], ["H", 0.3333, 1.0, 0.243], ["H", 0.1667, 0.1667, 0.243], ["H", 0.3333, 0.5, 0.243], ["H", 0.5, 0.8333, 0.243], ["H", 0.6667, 0.6667, 0.243], ["H", 0.6667, 0.1667, 0.243], ["H", 0.8333, 0.5, 0.243], ["H", 0.0, 0.8333, 0.243], ["H", 1.0, 0.3333, 0.243], ["La", 0.0078, 0.3196, 0.7027], ["O", 0.3515, 0.6856, 0.6041], ["La", 0.468, 0.4407, 0.8738], ["O", 0.9582, 0.2276, 0.8946], ["O", 0.6654, 0.8674, 0.817], ["La", 0.463, 0.5341, 0.6903], ["La", 0.6705, 0.8693, 0.7536], ["O", 0.6913, 0.786, 0.9624], ["O", 0.8525, 0.8475, 0.7713], ["O", 0.0327, 0.5079, 0.7367], ["La", 0.1701, 0.22, 0.6316], ["La", 0.1007, 0.1482, 0.8738], ["O", 0.3152, 0.7461, 0.724], ["O", 0.2213, 0.3355, 0.9636], ["La", 0.4906, 0.687, 0.9302], ["La", 0.3448, 0.9898, 0.6272], ["O", 0.8864, 0.0685, 0.7238], ["O", 0.6103, 0.094, 0.8815], ["O", 0.9775, 0.1673, 0.6647], ["O", 0.8349, 0.3679, 0.8006], ["O", 0.8627, 0.1602, 0.8375], ["La", 0.994, 0.6178, 0.7812], ["La", 0.3729, 0.0234, 0.8623], ["La", 0.1803, 0.5989, 0.6383], ["O", 0.381, 0.6343, 0.662], ["O", 0.5244, 0.0072, 0.6012], ["La", 0.8992, 0.9212, 0.8173], ["O", 0.1965, 0.0581, 0.84], ["O", 0.0562, 0.1225, 0.7946], ["O", 0.1017, 0.1309, 0.9227], ["La", 0.951, 0.7259, 0.8707], ["O", 0.7122, 0.8975, 0.6011], ["La", 0.8299, 0.3088, 0.874], ["La", 0.2443, 0.6363, 0.872], ["O", 0.021, 0.5024, 0.8524], ["O", 0.1771, 0.6055, 0.7933], ["O", 0.8359, 0.14, 0.96], ["O", 0.3471, 0.2043, 0.8917], ["O", 0.2518, 0.8046, 0.6629], ["La", 0.2646, 0.1085, 0.6914], ["O", 0.6569, 0.9286, 0.6569], ["O", 0.5321, 0.1992, 0.8268], ["O", 0.0404, 0.9206, 0.7034], ["La", 0.6721, 0.1154, 0.8087], ["O", 0.3521, 0.1887, 0.6052], ["O", 0.1633, 0.0186, 0.6499], ["La", 0.3004, 0.2311, 0.805], ["La", 0.7178, 0.1127, 0.6285], ["O", 0.0366, 0.5067, 0.6758], ["La", 0.4645, 0.8759, 0.6869], ["O", 0.5161, 0.4815, 0.8252], ["O", 0.4165, 0.8408, 0.8459], ["O", 0.614, 0.7846, 0.7084], ["La", 0.8421, 0.9407, 0.6869], ["La", 0.0506, 0.0039, 0.7511], ["La", 0.3305, 0.2354, 0.9374], ["La", 0.2561, 0.5368, 0.7526], ["O", 0.4945, 0.4951, 0.6038], ["La", 0.0312, 0.3281, 0.934], ["O", 0.179, 0.8114, 0.8846], ["O", 0.4807, 0.6541, 0.8794], ["O", 0.7126, 0.3223, 0.6035], ["O", 0.8958, 0.9091, 0.8696], ["O", 0.448, 0.993, 0.9623], ["O", 0.587, 0.0168, 0.7679], ["La", 0.638, 0.9006, 0.8676], ["La", 0.7428, 0.4978, 0.9301], ["O", 0.6407, 0.5974, 0.6582], ["O", 0.2324, 0.3841, 0.714], ["O", 0.1077, 0.8086, 0.7526], ["O", 0.9501, 0.6208, 0.9719], ["La", 0.7075, 0.4552, 0.8254], ["O", 0.0192, 0.0176, 0.6031], ["O", 0.3216, 0.6688, 0.9625], ["O", 0.1273, 0.3643, 0.6032], ["O", 0.4148, 0.8391, 0.9128], ["O", 0.2319, 0.379, 0.853], ["O", 0.8077, 0.3361, 0.9208], ["O", 0.901, 0.7298, 0.9177], ["La", 0.0584, 0.3624, 0.8174], ["O", 0.8965, 0.6894, 0.8212], ["O", 0.1588, 0.558, 0.9154], ["O", 0.5495, 0.135, 0.6513], ["La", 0.4437, 0.6446, 0.8134], ["O", 0.291, 0.1154, 0.7642], ["La", 0.629, 0.0786, 0.93], ["La", 0.8866, 0.9235, 0.9298], ["La", 0.2171, 0.7733, 0.9338], ["O", 0.7273, 0.4877, 0.8736], ["O", 0.3862, 0.0197, 0.7103], ["La", 0.5778, 0.385, 0.6323], ["O", 0.1353, 0.7979, 0.6044], ["O", 0.608, 0.3301, 0.9629], ["O", 0.3764, 0.3186, 0.664], ["O", 0.2663, 0.4164, 0.7919], ["O", 0.5017, 0.4686, 0.9227], ["O", 0.6903, 0.911, 0.9141], ["O", 0.4792, 0.6777, 0.7693], ["La", 0.5592, 0.7102, 0.6266], ["La", 0.9651, 0.8251, 0.6277], ["O", 0.8091, 0.6507, 0.6033], ["La", 0.3593, 0.9532, 0.7546], ["La", 0.1009, 0.7029, 0.7076], ["O", 0.1645, 0.0016, 0.9763]]}, "definitions": "The barrier for holes is the channel's valence edge less the insulator's, and that for electrons is the insulator's conduction edge less the channel's. By our own rule, the glass's valence edge passes over one filled level for every 20 anions, which in oxides usually puts it 0.2 to 0.7 eV under the highest, and with nitrogen can put it further. Its conduction edge passes over up to as many empty levels that are spread over fewer than ten atoms.", "notes_on_the_results": {"known_limit": "Against 12 measured cases on GaN and SiC, ten of this method's conduction edges were within about 0.8 eV, as often high as low. MgO's was about 3 eV too low, and that of an oxide of Al and Ti 1.5 eV too high. So a change in the barrier for electrons between insulators was no better than predicting none. "}, "run_times": ["r²SCAN and HSE06 on the channel's crystal (4 atoms): 11 s on 16 vCPUs (Intel Xeon).", "melt, quench and vibrations of the glass with PET-MAD, 6 runs (90 atoms): 837 to 2,904 s each on 4 vCPUs (AMD EPYC, Intel Xeon).", "r²SCAN relaxation of the glass in the DFT code, 6 runs (90 atoms): 275 to 450 s each on 16 vCPUs (AMD EPYC, Intel Xeon).", "levels of the glass in the DFT code, once with HSE06 and twice with dielectric-dependent PBE0, 6 runs (90 atoms): 260 to 976 s each on 16 vCPUs (AMD EPYC, Intel Xeon).", "melt and quench of the insulator on the channel with PET-MAD, 10 runs (272 atoms): 720 to 1,676 s each on 16 vCPUs (AMD EPYC, Intel Xeon).", "r²SCAN relaxation of the stack in the DFT code, 10 runs (362 atoms): 580 to 2,329 s each on 16 vCPUs (AMD EPYC, Intel Xeon)."]}